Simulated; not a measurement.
{"formula": "La2RhGa5", "space_group": "Cmcm", "property": "electric field gradients and quadrupole couplings", "method": {"name": "r²SCAN", "program": "dft", "known_error": "In our tests on 74 crystals, 83 quadrupole couplings of various elements lay typically 10% from the measured ones, and within 25% four times in five, though small ones can be far off."}, "notes": ["The gradients are for atoms at rest. Vzz is the tensor's principal value of largest size. A coupling is the size of eQVzz/h, for the isotope's tabulated quadrupole moment Q (Stone, IAEA, INDC(NDS)-0833, 2021). A site's number counts its element's sites in the structure's order."], "caution": "Some of these results are doubtful; see the notes after them.", "structure": {"cell": {"a": 4.337, "b": 17.004, "c": 9.085}, "sites": [["La", "4a", 0, 0, 0], ["La", "4c", 0, 0.198, 0.25], ["Rh", "4c", 0, 0.5602, 0.25], ["Ga", "4c", 0, 0.4155, 0.25], ["Ga", "8f", 0, 0.1863, 0.6097], ["Ga", "8f", 0, 0.3559, 0.5219]], "relaxed_in": "r²SCAN", "starting_structure": "a calculated one from the Alexandria database"}, "values": {"sites": {"La1": {"Vzz_1e21_V_per_m2": -8.13, "asymmetry": 0.88, "isotope": "139La", "quadrupole_coupling_size_MHz": 40.5, "highest_NQR_line_MHz": 7.96}, "La2": {"Vzz_1e21_V_per_m2": -8.56, "asymmetry": 0.03, "isotope": "139La", "quadrupole_coupling_size_MHz": 42.6, "highest_NQR_line_MHz": 9.14}, "Rh": {"Vzz_1e21_V_per_m2": 13.2, "asymmetry": 0.3}, "Ga1": {"Vzz_1e21_V_per_m2": 5.95, "asymmetry": 0.23, "Vzz_axis": "along a", "isotope": "69Ga", "quadrupole_coupling_size_MHz": 24.6, "highest_NQR_line_MHz": 12.4}, "Ga2": {"Vzz_1e21_V_per_m2": -6.4, "asymmetry": 0.8, "Vzz_axis": "at 31° to its shortest bond (to Ga)", "isotope": "69Ga", "quadrupole_coupling_size_MHz": 26.5, "highest_NQR_line_MHz": 14.6}, "Ga3": {"Vzz_1e21_V_per_m2": 5.26, "asymmetry": 0.66, "Vzz_axis": "at 82° to its shortest bond (to Rh)", "isotope": "69Ga", "quadrupole_coupling_size_MHz": 21.7, "highest_NQR_line_MHz": 11.6}}}, "ground_state": {"method": "r²SCAN", "program": "dft", "energy_above_hull_meV_per_atom": 120, "magnetic_order": "none"}, "notes_on_the_results": {"notes": ["By Löwdin's projections, Ga1's p orbital along the axis of Vzz holds 0.61 electrons, and the two across it 0.70 each on average; Ga2's p orbital along the axis of Vzz holds 0.77 electrons, and the two across it 0.66 each on average; Ga3's p orbital along the axis of Vzz holds 0.69 electrons, and the two across it 0.77 each on average. These counts move charge from anions to cations, so they compare only between sites with like neighbours, and to about 0.03 electron. In our tests an imbalance of under 0.2 electron followed the gradient poorly.", "At La1, La2 and Rh, a coarser mesh of k-points may change the gradient by up to a quarter, or by 0.04 × 10²¹ V/m² where it is small.", "Where the asymmetry is near 1, Vzz's sign and axis say little."]}, "run_times": {"this_property": ["r²SCAN single point with electric field gradients, 2 runs (16 atoms): 25 s (270 k-points) and 54 s (600 k-points) on 16 vCPUs (Intel Xeon).", "r²SCAN single point (16 atoms, 270 k-points): 37 s on 16 vCPUs (Intel Xeon).", "Together these used 31 vCPU-minutes."]}}